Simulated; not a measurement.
{"formula": "Ga3AlP4", "space_group": "P-43m", "property": "a dopant's or impurity's charge states, levels and formation energy", "of": {"defect": "Ir on Ga's site"}, "series": ["Guests on Ga's site in Ga3AlP4 (P-43m)", "Ir on Ga's site in different crystals"], "results": {"r²SCAN": {"method": {"name": "r²SCAN supercell at one k-point, searched from several starting structures in PBEsol, corrected for its size, and set against HSE06's band edges, with the energies of the states that are stable or nearly so from a larger supercell of 96 atoms", "program": "VASP 6.6.1 for the supercells and the alignment of the band edges, and our DFT code for the host's permittivities, gap in HSE06 and competing phases, with our own scripts for the search, the relaxations and the size correction", "known_error": "As it's run here, against 33 measured levels of 4d and 5d metals on a site (21 in Si or Ge), this method was 0.18 eV off on average, or 14% of the gap (35% at worst), and mostly too high, where guessing mid-gap is 26% off. Any that it didn't find in the gap (5) count as at its edge. That passed our mark. The tests of the method as it's run here weren't blind: the calculation, and our rules for which values count, were refined after results on those cases had been seen, though nothing was fitted to them. Formation energies were checked only for 8 interstitial 3d metals in Si, and were 0.43 eV (16%) from measured ones on average, and mostly too low.", "formation_energies": "They are VASP's, all shifted by under 0.01 eV, which is our DFT code's difference from it on single points at a charge of 0, each with its own elements. That is because VASP's PAW files here are lighter."}, "values": {"host_band_gap_in_HSE06_eV": 2.29, "stable_charges": [2, 1, 0, -1, -2], "transition_levels": [{"charges": "+2/+1", "above_valence_band_eV": 0.27, "below_conduction_band_eV": 2.02}, {"charges": "+1/0", "above_valence_band_eV": 0.78, "below_conduction_band_eV": 1.51}, {"charges": "0/-1", "above_valence_band_eV": 1.34, "below_conduction_band_eV": 0.94}, {"charges": "-1/-2", "above_valence_band_eV": 2.1, "below_conduction_band_eV": 0.19}], "formation_energy_with_fermi_level_at_valence_band_top_eV": {"+2": 1.77, "+1": 2.03, "0": 2.81, "-1": 4.16, "-2": 6.25, "-3": 8.86, "-4": 11.81}, "formation_energy_with_fermi_level_in_mid_gap_eV": 2.81, "growth_for_these_energies": {"favours_the_defect": "most", "chemical_potentials_from_elements_at_0_K_eV": {"Ir": -1.21, "Ga": -0.42}, "in_equilibrium_with": ["solid GaP from the Materials Project", "solid AlP from the Materials Project", "solid IrP₂ from the Materials Project", "solid IrAl from the Materials Project"]}, "unpaired_electrons": {"+2": 0, "+1": 1, "0": null, "-1": null, "-2": null}}, "bader_charges": {"method": "Bader's partition of r²SCAN's density in our DFT code, on VASP's structures and spins, in units of e. They are usually much smaller than formal charges.", "by_the_cell's_charge": {"+2": {"guest": -0.14, "atom_that_it_replaces": 0.92, "nearest_neighbours": [{"element": "P", "count": 4, "mean_charge": -0.77, "in_the_perfect_crystal": -1.24}]}, "+1": {"guest": -0.14, "atom_that_it_replaces": 0.92, "nearest_neighbours": [{"element": "P", "count": 4, "mean_charge": -0.86, "in_the_perfect_crystal": -1.24}]}, "0": {"guest": -0.18, "atom_that_it_replaces": 0.92, "nearest_neighbours": [{"element": "P", "count": 4, "mean_charge": -0.93, "in_the_perfect_crystal": -1.24}]}, "−1": {"guest": -0.19, "atom_that_it_replaces": 0.92, "nearest_neighbours": [{"element": "P", "count": 4, "mean_charge": -1.03, "in_the_perfect_crystal": -1.24}]}, "−2": {"guest": -0.32, "atom_that_it_replaces": 0.92, "nearest_neighbours": [{"element": "P", "count": 4, "mean_charge": -1.06, "in_the_perfect_crystal": -1.24}]}}}, "second_code": {"method": "Our DFT code repeated the stable states in r²SCAN as single points on VASP's structures and spins, with its own PAW files and its own energies of the elements. It then searched each for a lower electronic state, with the spin free and the atoms held. The structures, the band edges, any change in a larger supercell and any hydrogen-like estimate are taken from the first calculation, so those aren't checked.", "levels_above_valence_band": {"(+2/+1)": {"VASP_eV": 0.27, "dft_eV": 0.27, "difference_as_percent_of_the_gap": 0.3}, "(+1/0)": {"VASP_eV": 0.78, "dft_eV": 0.79, "difference_as_percent_of_the_gap": 0.4}, "(0/−1)": {"VASP_eV": 1.34, "dft_eV": 1.34, "difference_as_percent_of_the_gap": 0.1}, "(−1/−2)": {"VASP_eV": 2.1, "dft_eV": 2.09, "difference_as_percent_of_the_gap": -0.3}}, "formation_energy_from_the_elements_in_mid_gap": {"VASP_eV": 2.02, "dft_eV": 2.02, "difference_as_percent": -0.1}, "search_by_charge": {"+2": "It found no state more than 0.05 eV lower.", "+1": "It found no state more than 0.05 eV lower.", "0": "It found no state more than 0.05 eV lower.", "−1": "It found no state more than 0.05 eV lower.", "−2": "It found no state more than 0.05 eV lower."}}, "g0w0": {"method": "Our DFT code ran G₀W₀ from r²SCAN, without spin–orbit coupling, on the host's own cell, with a k-mesh of 3×3×3, and on the defect's closed shells, with the supercell's 48 sites and one k-point. A closed shell's quasiparticle gives the level with the atoms held, and our own code corrects that for the cell's size, taking its charge as a point. VASP's energy of the relaxation that follows is added where an electron leaves, and subtracted where one arrives. A level that takes several electrons at once is the mean of its steps. These levels weren't converged in the cell's size or checked against measurements, and a d or f level can depend strongly on the functional from which G₀W₀ starts.", "host's_gap_eV": 2.5, "levels": {"(+2/+1)": {"r²SCAN's_level_as_percent_of_HSE06's_gap": 12, "G₀W₀'s_level_above_its_valence_band_eV": 0.29, "as_percent_of_its_gap": 12, "steps": [{"from_charge": 2, "to_charge": 1, "G₀W₀'s_level_with_the_atoms_held_eV": 0.38, "r²SCAN's_relaxation_energy_eV": 0.19, "change_in_a_larger_supercell_eV": 0.1}]}, "(+1/0)": {"r²SCAN's_level_as_percent_of_HSE06's_gap": 34, "doubt": "Our DFT code warned of this quasiparticle, or it mixes several of r²SCAN's orbitals.", "G₀W₀'s_level_above_its_valence_band_eV": 0.87, "as_percent_of_its_gap": 35, "steps": [{"from_charge": 0, "to_charge": 1, "G₀W₀'s_level_with_the_atoms_held_eV": 0.61, "r²SCAN's_relaxation_energy_eV": 0.2, "change_in_a_larger_supercell_eV": 0.06}]}}}}, "HSE06": {"method": {"name": "HSE06 supercell at one k-point, with the atoms relaxed from where r²SCAN left them after a search in PBEsol, and corrected for its size, with r²SCAN's changes of energy in a larger supercell of 96 atoms", "program": "Our DFT code, after the semilocal runs in VASP 6.6.1, with our own scripts for the search, the relaxations and the size correction", "known_error": "As it's run here, against 33 measured levels of 4d and 5d metals on a site (21 in Si or Ge), this method was 0.12 eV off on average, or 10% of the gap (32% at worst), and mostly too high, where guessing mid-gap is 26% off. Any that it didn't find in the gap (6) count as at its edge. That passed our mark. The tests of the method as it's run here weren't blind: the calculation, and our rules for which values count, were refined after results on those cases had been seen, though nothing was fitted to them."}, "values": {"host_band_gap_eV": 2.29, "stable_charges": [2, 1, 0, -1, -2], "transition_levels": [{"charges": "+2/+1", "above_valence_band_eV": 0.17, "below_conduction_band_eV": 2.12}, {"charges": "+1/0", "above_valence_band_eV": 0.68, "below_conduction_band_eV": 1.6}, {"charges": "0/-1", "above_valence_band_eV": 1.33, "below_conduction_band_eV": 0.95}, {"charges": "-1/-2", "above_valence_band_eV": 2.11, "below_conduction_band_eV": 0.18}], "capture_of_a_carrier": {"charge_before": 1, "captures": "electron", "zero_phonon_line_eV": 1.6, "relaxation_energy_eV": 0.24, "mean_phonon_energy_meV": 29, "huang_rhys_factor": 8.3, "classical_barrier_to_nonradiative_capture_eV": 1.95, "emission_peak_if_radiative_eV": 1.37, "emission_width_at_300_K_eV": 0.27}}}, "DD-RSH-CAM": {"method": {"name": "DD-RSH-CAM supercell at one k-point, with the atoms relaxed from where r²SCAN left them after a search in PBEsol, and corrected for its size, with r²SCAN's changes of energy in a larger supercell of 96 atoms", "program": "Our DFT code, after the semilocal runs in VASP 6.6.1, with our own scripts for the search, the relaxations and the size correction", "known_error": "As it's run here, against 31 measured levels of 4d and 5d metals on a site (21 in Si or Ge), this method was 0.17 eV off on average, or 13% of the gap (32% at worst), and mostly too high, where guessing mid-gap is 25% off. Any that it didn't find in the gap (6) count as at its edge. That passed our mark. It gave no value for 2 more. The tests of the method as it's run here weren't blind: the calculation, and our rules for which values count, were refined after results on those cases had been seen, though nothing was fitted to them."}, "values": {"host_band_gap_eV": 2.37, "stable_charges": [2, 1, 0, -1, -2], "transition_levels": [{"charges": "+2/+1", "above_valence_band_eV": 0.25, "below_conduction_band_eV": 2.13}, {"charges": "+1/0", "above_valence_band_eV": 0.75, "below_conduction_band_eV": 1.62}, {"charges": "0/-1", "above_valence_band_eV": 1.38, "below_conduction_band_eV": 0.99}, {"charges": "-1/-2", "above_valence_band_eV": 2.22, "below_conduction_band_eV": 0.16}], "capture_of_a_carrier": {"charge_before": 1, "captures": "electron", "zero_phonon_line_eV": 1.62, "relaxation_energy_eV": 0.25, "mean_phonon_energy_meV": 29, "huang_rhys_factor": 8.5, "classical_barrier_to_nonradiative_capture_eV": 1.91, "emission_peak_if_radiative_eV": 1.37, "emission_width_at_300_K_eV": 0.28}}}}, "formation_energy_from_the_elements_in_mid_gap": {"about": "The guest comes from its element at 0 K, and any atom that it replaces returns to its own, so no compound limits their chemical potentials. The Fermi level is in the middle of HSE06's gap, and each method has its own lowest charge there. The elements have r²SCAN's structures and magnetic orders in each method, but for weak moments and moves worth under 0.05 eV, and any change that r²SCAN found in a larger supercell is added in each. Unless it's noted otherwise, the r²SCAN and rev-vdW-DF2 values are VASP's, shifted by our DFT code's difference from it on single points in r²SCAN. The HSE06 value comes from the same code and supercells as its levels, with no dispersion forces. The rev-vdW-DF2 value comes from single points in VASP on r²SCAN's structures and spins, at each charge within 0.5 eV of the lowest in r²SCAN. HSE06's and rev-vdW-DF2's formation energies haven't been checked against measurements. HSE06's value rests on elemental Ir, and a hybrid is poorly suited to a metal with partly filled d bands.", "r²SCAN": {"program": "VASP, shifted towards our DFT code", "charge": 0, "energy_eV": 2.02}, "HSE06": {"program": "our DFT code", "charge": 0, "energy_eV": 1.94, "by_charge_with_fermi_level_at_valence_band_top_eV": {"+2": 1.09, "+1": 1.26, "0": 1.94, "−1": 3.28, "−2": 5.39}}, "rev-vdW-DF2": {"program": "VASP, shifted towards our DFT code", "charge": 0, "energy_eV": 1.97}, "agreement": {"on_the_sign": "they agree", "spread_eV": 0.08, "spread_as_percent_of_the_mean_size": 4}}, "explaining_quantities": {"about": "These are for the first supercell, and the charges that came out stable, except those whose energy is only an estimate. Each functional relaxes from the last one's structure, and stops once it's predicted to gain under 8 meV more (16 in r²SCAN, after its first step), so distances may be a few hundredths of an Å off its own minimum, or still the last one's. One k-point can split bonds that should be equal, by as much as 6% for a soft centre in a narrow gap, and so a splitting of that size doesn't show a real distortion. A guest's move off its site may be false too. Orbitals are Kohn–Sham ones at the supercell's one k-point, which misses the band edges, and count from that functional's own valence-band top with no correction for the cell's charge, so they aren't transition levels. The nearest atoms needn't all be bonded.", "host_band_edges_on_r²SCAN's_structure_with_the_mean_potentials_aligned": {"r²SCAN": {"valence_band_top_eV": 0.0, "conduction_band_bottom_eV": 1.89}, "HSE06": {"valence_band_top_eV": -0.26, "conduction_band_bottom_eV": 2.03}}, "host_static_permittivity_in_r²SCAN_principal_values": [10.9, 10.9, 10.9], "r²SCAN": {"moments_and_shares": "within VASP's atomic spheres", "nearest_atoms_of_the_replaced_atom_Å": {"P": [2.36, 2.36, 2.36, 2.36]}, "by_charge": {"+2": {"nearest_atoms_Å": {"P": [2.28, 2.28, 2.29, 2.29]}, "guest_off_its_site_Å": 0.02, "largest_move_of_a_host_atom_Å": 0.09, "the_cell's_moment_μB": 0, "highest_filled_orbital": {"eV": -0.68, "percent_on_the_guest": 10}, "lowest_empty_orbital": {"eV": 0.43, "percent_on_the_guest": 45}}, "+1": {"nearest_atoms_Å": {"P": [2.29, 2.29, 2.3, 2.3]}, "guest_off_its_site_Å": 0.08, "largest_move_of_a_host_atom_Å": 0.12, "the_cell's_moment_μB": 1, "moment_on_the_guest_μB": 0.35, "highest_filled_orbital": {"eV": 0.2, "percent_on_the_guest": 43}, "lowest_empty_orbital": {"eV": 0.72, "percent_on_the_guest": 48}}, "0": {"is_settled": false, "nearest_atoms_Å": {"P": [2.29, 2.29, 2.3, 2.3]}, "guest_off_its_site_Å": 0.21, "largest_move_of_a_host_atom_Å": 0.19, "the_cell's_moment_μB": 0, "highest_filled_orbital": {"eV": 0.53, "percent_on_the_guest": 48}, "lowest_empty_orbital": {"eV": 1.03, "percent_on_the_guest": 51}}, "-1": {"is_settled": false, "nearest_atoms_Å": {"P": [2.32, 2.32, 2.32, 2.32]}, "guest_off_its_site_Å": 0.01, "largest_move_of_a_host_atom_Å": 0.05, "the_cell's_moment_μB": 3, "moment_on_the_guest_μB": 1.19, "highest_filled_orbital": {"eV": 0.74, "percent_on_the_guest": 49}, "lowest_empty_orbital": {"eV": 1.46, "percent_on_the_guest": 55}}, "-2": {"is_settled": false, "nearest_atoms_Å": {"P": [2.3, 2.3, 2.32, 2.32]}, "guest_off_its_site_Å": 0.17, "largest_move_of_a_host_atom_Å": 0.15, "the_cell's_moment_μB": 2, "moment_on_the_guest_μB": 0.8, "highest_filled_orbital": {"eV": 1.19, "percent_on_the_guest": 54}, "lowest_empty_orbital": {"eV": 1.82, "percent_on_the_guest": 54}}}}, "HSE06": {"moments_and_shares": "Hirshfeld's and Voronoi's, in our DFT code", "nearest_atoms_of_the_replaced_atom_Å": {"P": [2.36, 2.36, 2.36, 2.36]}, "by_charge": {"+2": {"nearest_atoms_Å": {"P": [2.26, 2.26, 2.27, 2.27]}, "guest_off_its_site_Å": 0.01, "largest_move_of_a_host_atom_Å": 0.11, "the_cell's_moment_μB": 0, "highest_filled_orbital": {"eV": -0.73, "percent_on_the_guest": 4}, "lowest_empty_orbital": {"eV": 0.84, "percent_on_the_guest": 28}}, "+1": {"nearest_atoms_Å": {"P": [2.28, 2.28, 2.29, 2.29]}, "guest_off_its_site_Å": 0.1, "largest_move_of_a_host_atom_Å": 0.14, "the_cell's_moment_μB": 1, "moment_on_the_guest_μB": 0.39, "highest_filled_orbital": {"eV": 0.12, "percent_on_the_guest": 25}, "lowest_empty_orbital": {"eV": 1.15, "percent_on_the_guest": 31}}, "0": {"nearest_atoms_Å": {"P": [2.28, 2.28, 2.29, 2.29]}, "guest_off_its_site_Å": 0.24, "largest_move_of_a_host_atom_Å": 0.22, "the_cell's_moment_μB": 0, "highest_filled_orbital": {"eV": 0.38, "percent_on_the_guest": 28}, "lowest_empty_orbital": {"eV": 1.51, "percent_on_the_guest": 33}}, "-1": {"nearest_atoms_Å": {"P": [2.32, 2.32, 2.32, 2.32]}, "guest_off_its_site_Å": 0.01, "largest_move_of_a_host_atom_Å": 0.05, "the_cell's_moment_μB": 3, "moment_on_the_guest_μB": 1.36, "highest_filled_orbital": {"eV": 0.68, "percent_on_the_guest": 30}, "lowest_empty_orbital": {"eV": 1.96, "percent_on_the_guest": 34}}, "-2": {"nearest_atoms_Å": {"P": [2.29, 2.29, 2.31, 2.31]}, "guest_off_its_site_Å": 0.18, "largest_move_of_a_host_atom_Å": 0.16, "the_cell's_moment_μB": 2, "moment_on_the_guest_μB": 0.92, "highest_filled_orbital": {"eV": 1.17, "percent_on_the_guest": 31}, "lowest_empty_orbital": {"eV": 2.35, "percent_on_the_guest": 30}}}}, "DD-RSH-CAM": {"moments_and_shares": "Hirshfeld's and Voronoi's, in our DFT code", "nearest_atoms_of_the_replaced_atom_Å": {"P": [2.37, 2.37, 2.37, 2.37]}, "by_charge": {"+2": {"nearest_atoms_Å": {"P": [2.25, 2.25, 2.26, 2.26]}, "guest_off_its_site_Å": 0.01, "largest_move_of_a_host_atom_Å": 0.12, "the_cell's_moment_μB": 0, "highest_filled_orbital": {"eV": -0.71, "percent_on_the_guest": 3}, "lowest_empty_orbital": {"eV": 1.01, "percent_on_the_guest": 27}}, "+1": {"nearest_atoms_Å": {"P": [2.27, 2.27, 2.28, 2.28]}, "guest_off_its_site_Å": 0.1, "largest_move_of_a_host_atom_Å": 0.16, "the_cell's_moment_μB": 1, "moment_on_the_guest_μB": 0.4, "highest_filled_orbital": {"eV": 0.11, "percent_on_the_guest": 23}, "lowest_empty_orbital": {"eV": 1.32, "percent_on_the_guest": 30}}, "0": {"nearest_atoms_Å": {"P": [2.27, 2.27, 2.28, 2.28]}, "guest_off_its_site_Å": 0.24, "largest_move_of_a_host_atom_Å": 0.24, "the_cell's_moment_μB": 0, "highest_filled_orbital": {"eV": 0.36, "percent_on_the_guest": 25}, "lowest_empty_orbital": {"eV": 1.7, "percent_on_the_guest": 32}}, "-1": {"nearest_atoms_Å": {"P": [2.31, 2.31, 2.32, 2.32]}, "guest_off_its_site_Å": 0.0, "largest_move_of_a_host_atom_Å": 0.05, "the_cell's_moment_μB": 3, "moment_on_the_guest_μB": 1.42, "highest_filled_orbital": {"eV": 0.63, "percent_on_the_guest": 27}, "lowest_empty_orbital": {"eV": 2.16, "percent_on_the_guest": 33}}, "-2": {"nearest_atoms_Å": {"P": [2.28, 2.28, 2.31, 2.31]}, "guest_off_its_site_Å": 0.19, "largest_move_of_a_host_atom_Å": 0.17, "the_cell's_moment_μB": 2, "moment_on_the_guest_μB": 0.96, "highest_filled_orbital": {"eV": 1.14, "percent_on_the_guest": 29}, "lowest_empty_orbital": {"eV": 2.52, "percent_on_the_guest": 28}}}}}, "structure": {"host": {"relaxed_in": "r²SCAN", "relaxed_by": "our DFT code", "cell": {"a": 5.459}, "sites": [["Ga", "3c", 0, 0.5, 0.5], ["Al", "1a", 0, 0, 0], ["P", "4e", 0.25, 0.25, 0.25]], "starting_structure": "an ordered model of a disordered alloy, made by putting other elements into a structure from the Materials Project or the Crystallography Open Database and relaxing it with the learned potential PET-OMat"}, "defect_in_r²SCAN": {"supercell_vectors_Å": [[-5.459, -5.459, 5.459], [-5.459, 5.459, 5.459], [-5.459, 0.0, -10.919]], "the_16_nearest_atoms_from_the_guest_by_charge_Å": {"+2": [["P", 1.33, 1.31, 1.31], ["P", -1.32, 1.31, -1.32], ["P", 1.33, -1.32, -1.32], ["P", -1.33, -1.33, 1.31], ["Al", 0.06, -2.73, 2.72], ["Al", -0.05, -2.73, -2.74], ["Al", -0.04, 2.74, 2.74], ["Ga", -2.74, 0.04, 2.74], ["Ga", -2.73, -2.75, -0.06], ["Ga", 2.75, -2.74, 0.05], ["Al", 0.05, 2.74, -2.75], ["Ga", -2.75, 2.74, 0.04], ["Ga", 2.76, -0.06, 2.73], ["Ga", -2.74, -0.06, -2.75], ["Ga", 2.75, 0.05, -2.76], ["Ga", 2.77, 2.74, -0.06]], "+1": [["P", 1.29, 1.38, 1.3], ["P", -1.31, 1.38, -1.29], ["P", 1.4, -1.2, -1.38], ["P", -1.4, -1.19, 1.39], ["Al", -0.03, -2.61, -2.72], ["Al", 0.03, -2.62, 2.73], ["Ga", -2.74, -2.62, -0.02], ["Ga", 2.74, -2.62, 0.03], ["Ga", -2.74, 0.05, -2.72], ["Ga", 2.73, 0.05, 2.73], ["Al", 0.03, 2.8, -2.71], ["Ga", 2.73, 2.8, -0.03], ["Al", -0.03, 2.8, 2.73], ["Ga", -2.73, 2.8, 0.04], ["Ga", 2.78, 0.12, -2.78], ["Ga", -2.78, 0.12, 2.79]], "0, not settled": [["P", 1.45, -1.03, -1.44], ["P", -1.46, -1.02, 1.44], ["P", 1.24, 1.46, 1.28], ["P", -1.27, 1.45, -1.26], ["Al", -0.02, -2.45, 2.73], ["Al", 0.0, -2.46, -2.72], ["Ga", 2.73, -2.47, 0.0], ["Ga", -2.75, -2.47, 0.02], ["Ga", 2.7, 0.2, 2.71], ["Ga", -2.72, 0.2, -2.7], ["Ga", 2.68, 2.88, -0.01], ["Al", 0.0, 2.89, -2.69], ["Ga", -2.7, 2.88, 0.01], ["Al", -0.03, 2.89, 2.7], ["Ga", 2.81, 0.23, -2.82], ["Ga", -2.83, 0.22, 2.83]], "-1, not settled": [["P", 1.34, 1.35, 1.34], ["P", 1.35, -1.34, -1.34], ["P", -1.34, 1.34, -1.34], ["P", -1.34, -1.34, 1.34], ["Al", -0.01, -2.71, 2.72], ["Al", 0.01, -2.71, -2.72], ["Al", 0.01, 2.72, 2.71], ["Ga", 2.72, 0.03, 2.71], ["Ga", -2.72, 0.03, -2.72], ["Al", -0.01, 2.72, -2.71], ["Ga", -2.72, -0.02, 2.72], ["Ga", -2.72, 2.72, -0.01], ["Ga", -2.72, -2.72, 0.02], ["Ga", 2.72, -2.72, -0.03], ["Ga", 2.72, -0.02, -2.72], ["Ga", 2.72, 2.72, 0.01]], "-2, not settled": [["P", 1.41, -1.15, -1.4], ["P", -1.41, -1.14, 1.41], ["P", -1.29, 1.44, -1.28], ["P", 1.28, 1.44, 1.29], ["Al", 0.03, -2.52, -2.71], ["Al", -0.04, -2.52, 2.72], ["Ga", 2.73, -2.53, -0.05], ["Ga", -2.73, -2.53, 0.06], ["Ga", -2.7, 0.21, -2.69], ["Ga", 2.69, 0.21, 2.7], ["Ga", 2.76, 0.13, -2.75], ["Al", -0.03, 2.85, -2.68], ["Ga", 2.69, 2.84, 0.04], ["Ga", -2.77, 0.13, 2.76], ["Al", 0.02, 2.85, 2.69], ["Ga", -2.7, 2.84, -0.03]]}}}, "notes": {"on all the methods": ["Charges from +2 to −4 were calculated, in a supercell of 48 atoms whose images lie 9.5 Å apart. There, at one mean-value k-point, away from Γ, VASP relaxed 53 defect structures with PBEsol, and then, with r²SCAN, the best at each charge that the defect held. A relaxation stops, often at its first step in the second functional, once it is predicted to gain under 4 meV more in the first or 8 meV in the second (16 after its first step), and that gain is counted. One that runs out of steps may have up to 50 meV left. The size correction (after Kumagai and Oba) uses a static permittivity of 10.9. Of the structures in PBEsol, 24 began from random distortions, at charges of +2, +1, 0, −1, −2 and −3. Where PBEsol left other forms near the best there, the lowest few were relaxed in r²SCAN too. That stage found no clearly lower state that is counted.", "An electron that might trap itself beside it wasn't sought.", "Only the nearest neighbours are listed, so longer bonds may be left out.", "Every value leaves out spin–orbit coupling, which in r²SCAN narrows the host's gap by 0.02 eV (1%). It is strong in the 5d shell of Ir, so any level or spin that involves that shell is less sure.", "The host was relaxed with its symmetry kept. On a coarser k-mesh that both codes took, VASP's gap with the supercell's PAW files differs from our DFT code's in HSE06 by +0.000 eV (+0.0%), and in DD-RSH-CAM by +0.007 eV (+0.3%).", "DD-RSH-CAM's share of exact exchange comes from the electronic permittivity in r²SCAN, and wasn't made self-consistent. Fitted to the screening in the random-phase approximation on r²SCAN's bands, its inverse range is 1.25 Å⁻¹.", "The search can still miss a lower structure. In 91 settled defects of a random sample, twelve further random starting structures at each charge that they held lowered the least energy at some Fermi level by over 0.1 eV in 11, in r²SCAN's first supercell. The median of those falls was 0.4 eV (17% of the gap), and the largest 1.9 eV. Counting unstable charges too, 27 of 424 states fell by over 0.1 eV. This record's values include no such further random structures.", "To scale any error here, 0.1 eV is 4.4% of this crystal's gap in HSE06. The tests and other runs of ours that the methods' notes cite mostly used earlier builds of the programs."], "on r²SCAN": ["Aligned by the mean electrostatic potential, HSE06's valence-band top lies 0.26 eV below r²SCAN's, and its conduction-band bottom 0.14 eV above r²SCAN's, whose gap is 1.89 eV with the supercell's settings. Unless it is said below, a deep level stays put while those edges move, so its depth changes by that edge's shift.", "With r²SCAN, VASP also relaxed the states that are stable or nearly so in a larger supercell, of 96 atoms whose images lie 13.4 Å apart, and corrected them likewise. That changed their energies by −0.38 eV at +2, −0.29 eV at +1, −0.26 eV at +1 with the hole trapped, −0.23 eV at 0, −0.12 eV at −1 and 0.00 eV at −2. The results include those changes, while the structures and the relaxation that follows a capture are the first cell's. Any other charge takes the change of the nearest one that was repeated without a trapped carrier. Counting from the valence-band top, the first cell alone gave (+2/+1) at 0.17 eV; (+1/0) at 0.72 eV; (0/−1) at 1.23 eV; (−1/−2) at 1.98 eV. A still larger cell might move (0/−1), (−1/−2) and the formation energy by up to as much again, either way.", "At a charge of 0, it has 4 P at 2.30 Å, where Ga had 4 P at 2.36 Å. At a charge of −1, with three unpaired electrons and 64% of the atoms' spin on one Ir, it has 4 P at 2.32 Å, where Ga had 4 P at 2.36 Å. At a charge of +1, with one unpaired electron and 55% of the atoms' spin on one Ir, it has 4 P at 2.30 Å, where Ga had 4 P at 2.36 Å. At a charge of +2, it has 4 P at 2.28 Å, where Ga had 4 P at 2.36 Å. At a charge of −2, with two unpaired electrons and 65% of the atoms' spin on one Ir, it has 4 P at 2.30 to 2.32 Å, where Ga had 4 P at 2.36 Å.", "These energies put the crystal 3 meV per atom above its competing phases of other formulas, which is within the functional's error, so it is taken as level with them, which narrows the chemical potentials' range or fixes them.", "Of that relaxation, 0.04 eV is the correction for the cell's size, mostly for the ions' polarisation beyond it. The motion and its forces are only those within the cell. By the forces that set off that motion, the phonons' mean energy is 28 meV, and so the Huang–Rhys factor is 8.5. That makes the band 0.19 eV wide at half its height in the cold, and 0.27 eV at 300 K. The two states' parabolas cross 1.7 eV up, which is the classical barrier to capture without light. Any error in HSE06's gap passes into these energies. Stiff modes rule the phonons' mean energy, so the Huang–Rhys factor is a lower bound. This isn't the light of a transition within Ir's own d or f shells, which wasn't calculated. In our tests of an earlier version of this method in GaN, emission peaks were 0.15 to 0.9 eV too low, or 4 to 26% of its gap.", "Where Ir has a partly filled d or f shell, its levels are less sure, since r²SCAN misplaces such a shell. The spin isn't settled, since in the first supercell, with two unpaired electrons the charge of 0 lies only about 0.02 eV higher than with none; and with one unpaired electron the charge of −1 lies only about 0.10 eV higher than with three; and with no unpaired electrons the charge of −2 lies only about 0.11 eV higher than with two. That near the valence-band top, and at so high a charge, (+2/+1) may not lie in the gap at all, given the error of the correction for the cell's size. That near the conduction-band bottom, and at so high a charge, (−1/−2) may not lie in the gap at all, given the error of the correction for the cell's size. No sure result came of the search for a distortion that traps a hole at a charge of 0, so a lower state at a charge of +1 may have been missed.", "The size correction reaches 2.5 eV in the first supercell, so the energy at a charge of −4 is less sure.", "The chemical potentials rest on energies at 0 K in r²SCAN, by our DFT code, of the elements, the host and any competing phases, each relaxed within its symmetry and searched for lower magnetic states in small cells. Those phases were picked from lists of known and predicted crystals by earlier calculations and learned potentials' estimates, so one may have been missed. Unmeasured cells that seem to be only the host with a little of the guest weren't counted."], "on HSE06": ["Our DFT code then relaxed the perfect cell and eleven of the defect's structures in HSE06, on the same lattice. The perfect cell's atoms hardly moved. The valence-band top and the gap of 2.29 eV are HSE06's by our DFT code for the crystal's own cell, whose atoms were relaxed likewise, but on a k-mesh and with its symmetry kept. That hardly changed the gap.", "At each structure's end our DFT code searched for a lower electronic state, with the net spin free. The atoms were held in that search, so it can miss a state that is lower only once they have moved. For the states that count it found none more than 0.03 eV lower.", "With r²SCAN, VASP also relaxed the states that are stable or nearly so in a larger supercell, of 96 atoms whose images lie 13.4 Å apart, and corrected them likewise. That changed their energies by −0.38 eV at +2, −0.29 eV at +1, −0.23 eV at 0, −0.12 eV at −1 and 0.00 eV at −2. HSE06 wasn't run in that cell, and its energies at those charges are given the same changes. A still larger cell might move a level by up to as much again, either way. Any other charge takes the change of the nearest one that was repeated without a trapped carrier. Where its own hole is spread and not trapped, that state takes the change of the one without it.", "As the Fermi level rises through the gap, the defect's charge goes from +2 to +1, then 0, then −1, then −2. (+2/+1) lies 0.17 eV above the valence-band top and 2.12 eV below the conduction-band bottom. (+1/0) lies 0.68 eV above the valence-band top and 1.60 eV below the conduction-band bottom. (0/−1) lies 1.33 eV above the valence-band top and 0.95 eV below the conduction-band bottom. (−1/−2) lies 2.11 eV above the valence-band top and 0.18 eV below the conduction-band bottom.", "Counting from the valence-band top, the study from r²SCAN's energies, in the same gap, has (+2/+1) at 0.27 eV; (+1/0) at 0.78 eV; (0/−1) at 1.34 eV; (−1/−2) at 2.09 eV.", "At a charge of 0, it has 4 P at 2.28 Å, where Ga had 4 P at 2.36 Å. At a charge of +1, with one unpaired electron and 39% of the atoms' spin on one Ir, it has 4 P at 2.28 Å, where Ga had 4 P at 2.36 Å. At a charge of −1, with three unpaired electrons and 46% of the atoms' spin on one Ir, it has 4 P at 2.32 Å, where Ga had 4 P at 2.36 Å. At a charge of +2, it has 4 P at 2.26 Å, where Ga had 4 P at 2.36 Å. At a charge of −2, with two unpaired electrons and 46% of the atoms' spin on one Ir, it has 4 P at 2.29 to 2.31 Å, where Ga had 4 P at 2.36 Å.", "The defect's own relaxation in HSE06 gained 0.01 eV at +2, 0.01 eV at +1, 0.01 eV at 0, 0.00 eV at −1, 0.01 eV at −2, 0.01 eV at −3 and 0.01 eV at −4.", "At a charge of +1 the defect can capture an electron from the conduction-band bottom, which frees 1.60 eV. The atoms then move, by 2.7 amu^½ Å in mass-weighted distance, and give 0.24 eV to phonons, so the emission peaks at 1.37 eV. Of that relaxation, 0.04 eV is the correction for the cell's size, mostly for the ions' polarisation beyond it. The motion and its forces are only those within the cell. By the forces that set off that motion, the phonons' mean energy is 29 meV, and so the Huang–Rhys factor is 8.3. That makes the band 0.20 eV wide at half its height in the cold, and 0.27 eV at 300 K. The two states' parabolas cross 1.9 eV up, which is the classical barrier to capture without light. Any error in HSE06's gap passes into these energies. Stiff modes rule the phonons' mean energy, so the Huang–Rhys factor is a lower bound. This isn't the light of a transition within Ir's own d or f shells, which wasn't calculated. This hybrid's light, as it's calculated here, wasn't checked against measurement.", "Where Ir has a partly filled d or f shell, its levels are less sure, since its starting structures and spins come from semilocal functionals, and a hybrid too can misplace such a shell. That near the valence-band top, and at so high a charge, (+2/+1) may not lie in the gap at all, given the error of the correction for the cell's size. That near the conduction-band bottom, and at so high a charge, (−1/−2) may not lie in the gap at all, given the error of the correction for the cell's size. No sure result came of the search for a distortion that traps a hole at a charge of 0, so a lower state at a charge of +1 may have been missed."], "on DD-RSH-CAM": ["Our DFT code then relaxed the perfect cell and eleven of the defect's structures in DD-RSH-CAM, on the same lattice. The perfect cell's atoms moved by up to 0.01 Å, which gained 0.01 eV, and the defect's structures were given the same moves beforehand. The valence-band top and the gap of 2.38 eV are DD-RSH-CAM's by our DFT code for the crystal's own cell, whose atoms were relaxed likewise, but on a k-mesh and with its symmetry kept. That widened the gap by 0.01 eV. DD-RSH-CAM's share of exact exchange falls from 100% at short range to 11% at long range, which is the inverse of the crystal's electronic permittivity, and is half way between at 0.4 Å.", "At each structure's end our DFT code searched for a lower electronic state, with the net spin free. The atoms were held in that search, so it can miss a state that is lower only once they have moved. For the states that count it found none more than 0.03 eV lower.", "With r²SCAN, VASP also relaxed the states that are stable or nearly so in a larger supercell, of 96 atoms whose images lie 13.4 Å apart, and corrected them likewise. That changed their energies by −0.38 eV at +2, −0.29 eV at +1, −0.23 eV at 0, −0.12 eV at −1 and 0.00 eV at −2. DD-RSH-CAM wasn't run in that cell, and its energies at those charges are given the same changes. A still larger cell might move a level by up to as much again, either way. Any other charge takes the change of the nearest one that was repeated without a trapped carrier. Where its own hole is spread and not trapped, that state takes the change of the one without it.", "As the Fermi level rises through the gap, the defect's charge goes from +2 to +1, then 0, then −1, then −2. (+2/+1) lies 0.25 eV above the valence-band top and 2.13 eV below the conduction-band bottom. (+1/0) lies 0.75 eV above the valence-band top and 1.62 eV below the conduction-band bottom. (0/−1) lies 1.38 eV above the valence-band top and 0.99 eV below the conduction-band bottom. (−1/−2) lies 2.22 eV above the valence-band top and 0.16 eV below the conduction-band bottom.", "Counting from the valence-band top, the study from r²SCAN's energies, in HSE06's gap of 2.3 eV, has (+2/+1) at 0.27 eV; (+1/0) at 0.78 eV; (0/−1) at 1.34 eV; (−1/−2) at 2.09 eV.", "At a charge of 0, it has 4 P at 2.28 Å, where Ga had 4 P at 2.37 Å. At a charge of +1, with one unpaired electron and 40% of the atoms' spin on one Ir, it has 4 P at 2.27 Å, where Ga had 4 P at 2.37 Å. At a charge of −1, with three unpaired electrons and 47% of the atoms' spin on one Ir, it has 4 P at 2.31 Å, where Ga had 4 P at 2.37 Å. At a charge of +2, it has 4 P at 2.25 Å, where Ga had 4 P at 2.37 Å. At a charge of −2, with two unpaired electrons and 48% of the atoms' spin on one Ir, it has 4 P at 2.28 to 2.31 Å, where Ga had 4 P at 2.37 Å.", "The defect's own relaxation in DD-RSH-CAM gained 0.02 eV at +2, 0.01 eV at +1, 0.03 eV at 0, 0.01 eV at −1, 0.01 eV at −2, 0.01 eV at −3 and 0.02 eV at −4.", "At a charge of +1 the defect can capture an electron from the conduction-band bottom, which frees 1.62 eV. The atoms then move, by 2.8 amu^½ Å in mass-weighted distance, and give 0.25 eV to phonons, so the emission peaks at 1.37 eV. Of that relaxation, 0.04 eV is the correction for the cell's size, mostly for the ions' polarisation beyond it. The motion and its forces are only those within the cell. By the forces that set off that motion, the phonons' mean energy is 29 meV, and so the Huang–Rhys factor is 8.5. That makes the band 0.20 eV wide at half its height in the cold, and 0.28 eV at 300 K. The two states' parabolas cross 1.9 eV up, which is the classical barrier to capture without light. Any error in DD-RSH-CAM's gap passes into these energies. Stiff modes rule the phonons' mean energy, so the Huang–Rhys factor is a lower bound. This isn't the light of a transition within Ir's own d or f shells, which wasn't calculated. This hybrid's light, as it's calculated here, wasn't checked against measurement.", "Where Ir has a partly filled d or f shell, its levels are less sure, since its starting structures and spins come from semilocal functionals, and a hybrid too can misplace such a shell. That near the valence-band top, and at so high a charge, (+2/+1) may not lie in the gap at all, given the error of the correction for the cell's size. That near the conduction-band bottom, and at so high a charge, (−1/−2) may not lie in the gap at all, given the error of the correction for the cell's size. No sure result came of the search for a distortion that traps a hole at a charge of 0, so a lower state at a charge of +1 may have been missed."]}, "run_times": ["HSE06 single point, with a search for lower states, in our DFT code, 2 runs (48 atoms): 89 to 236 s each on 8 vCPUs (AMD EPYC, Intel Xeon).", "HSE06 relaxation, with a search for lower states, in our DFT code, 12 runs (48 atoms): 38 to 947 s each on 8 vCPUs (AMD EPYC, Intel Xeon).", "HSE06 band edges of the host in our DFT code, 2 runs (8 atoms): 6 to 7 s each on 16 vCPUs (AMD EPYC, Intel Xeon).", "HSE06 relaxation of the host's own cell in our DFT code (8 atoms): 9 s on 8 vCPUs (AMD EPYC).", "DD-RSH-CAM single point, with a search for lower states, in our DFT code, 2 runs (48 atoms): 136 to 272 s each on 8 vCPUs (AMD EPYC, Intel Xeon).", "DD-RSH-CAM relaxation, with a search for lower states, in our DFT code, 12 runs (48 atoms): 216 to 858 s each on 8 vCPUs (AMD EPYC, Intel Xeon).", "DD-RSH-CAM band edges of the host in our DFT code, 2 runs (8 atoms): 9 s each on 16 vCPUs (AMD EPYC).", "DD-RSH-CAM relaxation of the host's own cell in our DFT code (8 atoms): 35 s on 8 vCPUs (Intel Xeon).", "HSE06 single point of a reference in our DFT code, 2 runs (1 to 4 atoms): 16 to 31 s each on 8 vCPUs (AMD EPYC).", "r²SCAN single point, with a search for lower states, in our DFT code, 6 runs (48 atoms): 33 to 117 s each on 8 vCPUs (AMD EPYC, Intel Xeon).", "r²SCAN single point of a reference in our DFT code, 2 runs (1 to 4 atoms): 5 s each on 8 vCPUs (AMD EPYC).", "G₀W₀ of the host in our DFT code (8 atoms): 22 s on 16 vCPUs (Intel Xeon).", "G₀W₀ of a doped supercell in our DFT code, 2 runs (48 atoms): 63 to 106 s each on 16 vCPUs (AMD EPYC, Intel Xeon)."]}